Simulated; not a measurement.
{"formula": "Ba4CaCu2O6(CO3)", "space_group": "Amm2", "property": "electric field gradients and quadrupole couplings", "method": {"name": "r²SCAN+U (U = 3 eV on Cu)", "program": "dft", "known_error": "In our tests on 74 crystals, none a known magnet or with a U, 83 quadrupole couplings lay typically 10% from the measured ones, but small ones can be far off, and in four salts with nearly degenerate d orbitals Fe's Mössbauer splittings were mostly 1.6 to 3 times too large."}, "notes": ["The gradients are for atoms at rest. Vzz is the tensor's principal value of largest size. A coupling is the size of eQVzz/h, for the isotope's tabulated quadrupole moment Q (Stone, IAEA, INDC(NDS)-0833, 2021). A site's number counts its element's sites in the structure's order.", "The remaining notes are on the crystal's structure and ground state.", "In our tests on oxides, the gap in r²SCAN with a U missed measured ones by 0.5 eV on average, and was about as often too wide as too narrow."], "caution": "Some of these results are doubtful; see the notes after them.", "values": {"sites": {"Ba": {"Vzz_1e21_V_per_m2": -7.4, "asymmetry": 0.41, "isotope": "137Ba", "quadrupole_coupling_size_MHz": 42.2, "highest_NQR_line_MHz": 21.7}, "Ca": {"Vzz_1e21_V_per_m2": 1.59, "asymmetry": 0.74, "isotope": "43Ca", "quadrupole_coupling_size_MHz": 1.57, "highest_NQR_line_MHz": 0.316}, "Cu1": {"Vzz_1e21_V_per_m2": -10.3, "asymmetry": 0.15, "Vzz_axis": "along a", "isotope": "63Cu", "quadrupole_coupling_size_MHz": 54.9, "highest_NQR_line_MHz": 27.6}, "Cu2": {"Vzz_1e21_V_per_m2": -12.9, "asymmetry": 0.36, "Vzz_axis": "along a (towards a neighbouring O)", "isotope": "63Cu", "quadrupole_coupling_size_MHz": 68.9, "highest_NQR_line_MHz": 35.2}, "C": {"Vzz_1e21_V_per_m2": 3.19, "asymmetry": 0.02}, "O1": {"Vzz_1e21_V_per_m2": 11.4, "asymmetry": 0.26, "isotope": "17O", "quadrupole_coupling_size_MHz": 7.04, "highest_NQR_line_MHz": 2.08}, "O2": {"Vzz_1e21_V_per_m2": 10.6, "asymmetry": 0.33, "isotope": "17O", "quadrupole_coupling_size_MHz": 6.58, "highest_NQR_line_MHz": 1.93}, "O3": {"Vzz_1e21_V_per_m2": -12.4, "asymmetry": 0.84, "isotope": "17O", "quadrupole_coupling_size_MHz": 7.65, "highest_NQR_line_MHz": 2.08}, "O4": {"Vzz_1e21_V_per_m2": 4.67, "asymmetry": 0.3, "isotope": "17O", "quadrupole_coupling_size_MHz": 2.89, "highest_NQR_line_MHz": 0.853}, "O5": {"Vzz_1e21_V_per_m2": -12.2, "asymmetry": 0.9, "isotope": "17O", "quadrupole_coupling_size_MHz": 7.56, "highest_NQR_line_MHz": 2.03}, "O6": {"Vzz_1e21_V_per_m2": 10.1, "asymmetry": 0.31, "isotope": "17O", "quadrupole_coupling_size_MHz": 6.26, "highest_NQR_line_MHz": 1.84}}}, "structure": {"cell": {"a": 8.205, "b": 8.032, "c": 8.269}, "sites": [["Ba", "8f", 0.2328, 0.2479, 0], ["Ca", "2a", 0, 0, 0.254], ["Cu", "2a", 0, 0, 0.7512], ["Cu", "2b", 0.5, 0, 0.2671], ["C", "2b", 0.5, 0, 0.7775], ["O", "2a", 0, 0, 0.5291], ["O", "2a", 0, 0, 0.9754], ["O", "2b", 0.5, 0, 0.9341], ["O", "4c", 0.2799, 0, 0.2647], ["O", "4c", 0.3627, 0, 0.7019], ["O", "4d", 0, 0.2257, 0.7513]], "relaxed_in": "r²SCAN+U (U = 3 eV on Cu)", "starting_structure": "a calculated one from the Materials Project"}, "ground_state": {"method": "r²SCAN+U", "program": "dft", "energy_above_hull_meV_per_atom": 9, "magnetic_order": "none"}, "notes_on_the_results": {"notes": ["By Löwdin's projections, Cu1's d orbitals hold 9.20 electrons, and dxy + dx²−y² − (dxz + dyz)/2 − dz² is −0.67, with z along the axis of Vzz; Cu2's d orbitals hold 9.64 electrons, and dxy + dx²−y² − (dxz + dyz)/2 − dz² is +0.30, with z along the axis of Vzz. These counts move charge from anions to cations, so they compare only between sites with like neighbours, and to about 0.03 electron. A positive imbalance makes Vzz more positive, but uneven p orbitals, which aren't counted, often outweigh it.", "Where the asymmetry is near 1, Vzz's sign and axis say little."]}, "run_times": {"this_property": ["r²SCAN+U single point with electric field gradients (17 atoms, 150 k-points): 66 s on 4 vCPUs (AMD EPYC).", "r²SCAN+U single point (17 atoms, 150 k-points): 63 s on 4 vCPUs (AMD EPYC).", "Together these used 8.6 vCPU-minutes."]}}